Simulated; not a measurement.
{"formula": "La2CoPtGe4", "space_group": "Amm2", "property": "electric field gradients and quadrupole couplings", "method": {"name": "r²SCAN", "program": "dft", "known_error": "These runs use the DFT code's usual PAW data, as the ground state did."}, "notes": ["The gradients are for atoms at rest. Vzz is the tensor's principal value of largest size. A coupling is the size of eQVzz/h, for the isotope's tabulated quadrupole moment Q (Stone, IAEA, INDC(NDS)-0833, 2021). A site's number counts its element's sites in the structure's order.", "Spin–orbit coupling is left out, which can move the gradients at and beside Pt. In our tests it moved some heavy elements' by next to nothing, and Bi's in Bi₂Se₃ by over half.", "We haven't compared a gradient at Pt with measurement, so the known error doesn't cover it.", "The gradients are those of the magnetic state, whose order, uneven filling of the orbitals or slight distortion can give a site a gradient or an asymmetry that the structure's symmetry forbids. Where it makes a site's atoms differ, the largest is given. An NQR line leaves out the hyperfine field of that order, which would split it."], "caution": "Some of these results are doubtful; see the notes after them.", "structure": {"cell": {"a": 4.318, "b": 4.365, "c": 17.198}, "sites": [["La", "2a", 0, 0, 0], ["La", "2b", 0.5, 0, 0.2164], ["Co", "2a", 0, 0, 0.7885], ["Pt", "2b", 0.5, 0, 0.428], ["Ge", "2a", 0, 0, 0.352], ["Ge", "2a", 0, 0, 0.6527], ["Ge", "2b", 0.5, 0, 0.5711], ["Ge", "2b", 0.5, 0, 0.8521]], "relaxed_in": "r²SCAN", "starting_structure": "a guess, made by putting other elements into another crystal's structure, and relaxing or resizing it with learned potentials"}, "values": {"sites": {"La1": {"Vzz_1e21_V_per_m2": 3.68, "asymmetry": 0.52, "isotope": "139La", "quadrupole_coupling_size_MHz": 18.3, "highest_NQR_line_MHz": 3.82}, "La2": {"Vzz_1e21_V_per_m2": 2.97, "asymmetry": 0.71, "isotope": "139La", "quadrupole_coupling_size_MHz": 14.8, "highest_NQR_line_MHz": 3.0}, "Co": {"Vzz_1e21_V_per_m2": -1.53, "asymmetry": 0.15, "isotope": "59Co", "quadrupole_coupling_size_MHz": 15.6, "highest_NQR_line_MHz": 3.33}, "Pt": {"Vzz_1e21_V_per_m2": -7.01, "asymmetry": 0.75, "Vzz_axis": "along c (towards a neighbouring Ge)"}, "Ge1": {"Vzz_1e21_V_per_m2": -8.09, "asymmetry": 0.57, "isotope": "73Ge", "quadrupole_coupling_size_MHz": 38.3, "highest_NQR_line_MHz": 6.22}, "Ge2": {"Vzz_1e21_V_per_m2": 10.5, "asymmetry": 0.2, "isotope": "73Ge", "quadrupole_coupling_size_MHz": 49.6, "highest_NQR_line_MHz": 8.24}, "Ge3": {"Vzz_1e21_V_per_m2": 9.44, "asymmetry": 0.29, "isotope": "73Ge", "quadrupole_coupling_size_MHz": 44.7, "highest_NQR_line_MHz": 7.4}, "Ge4": {"Vzz_1e21_V_per_m2": 8.46, "asymmetry": 0.82, "isotope": "73Ge", "quadrupole_coupling_size_MHz": 40.1, "highest_NQR_line_MHz": 6.3}}}, "ground_state": {"method": "r²SCAN", "program": "dft", "energy_above_hull_meV_per_atom": 0, "magnetic_order": "antiferromagnetic"}, "notes_on_the_results": {"notes": ["By Löwdin's projections in the DFT code, Pt's d orbitals hold 8.93 electrons, and dxy + dx²−y² − (dxz + dyz)/2 − dz² is −0.05, with z along the axis of Vzz. These counts move charge from anions to cations, so they compare only between sites with like neighbours, and to about 0.03 electron. A positive imbalance makes Vzz more positive, but uneven p orbitals, which aren't counted, often outweigh it.", "The gradient at Pt is what is left of large parts that cancel.", "At La1, La2, Co, Ge1, Ge2, Ge3 and Ge4, a coarser mesh of k-points may change the gradient by up to a quarter, or by 0.04 × 10²¹ V/m² where it is small.", "Where the asymmetry is near 1, Vzz's sign and axis say little.", "The remaining notes are on the crystal's structure and ground state.", "Only some starts reach its moments, and DFT often gives such a metal moments that the real one lacks, so this one's may not be real."]}, "run_times": {"this_property": ["r²SCAN single point with electric field gradients (16 atoms, 576 k-points, spin-polarised): 9.5 min on 16 vCPUs (Intel Xeon).", "r²SCAN single point with electric field gradients on a coarser k-mesh as a check (16 atoms, 288 k-points, spin-polarised): 5.7 min on 16 vCPUs (Intel Xeon).", "r²SCAN single point (16 atoms, 288 k-points, spin-polarised): 4.7 min on 16 vCPUs (AMD EPYC).", "Together these used 5.3 vCPU-hours."]}}